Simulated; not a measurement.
{"formula": "IrSbSe", "space_group": "Pca2_1", "property": "orbital make-up of the electronic states", "method": {"name": "r²SCAN, with Löwdin's projections of the states", "program": "our DFT code", "known_error": "In our tests on 61 crystals, our DFT code and VASP agreed within 0.05 eV on a centre and 1 point on a share nine times in ten, but another choice of orbitals often changes a share by 10 to 60% of itself, and typically moves a centre by 0.1 eV, or by 0.3 for an early metal's d and 0.7 for a metal's p."}, "notes": ["Our DFT code projects the states on free atoms' orbitals, made orthogonal by Löwdin's method, and our own script averages over energy, so counts and shares are approximate.", "A shell's centre is the mean energy of the middle 80% of its filled states, over all its element's atoms, and its marks are the means around their 10% and 90% points. Its count includes its share of the bonds, so a formally empty shell has one too.", "Energies are from the valence-band top, and states are counted down to −12 eV, or −17 for Sb 5s, Sb 5p and Se 4p. A shell may have gaps between its marks, so its centre is a mean and needn't be a level. Weight in a distant band can pull a mark far out, and the centre too.", "The shares of the highest filled and the lowest empty state are means over any states that are degenerate with them. Those within 0.3 eV can differ, since a flatter band nearby can outweigh that state.", "The rest of the states lies in shells that aren't named, such as most elements' outer s, or in no orbital, as between the atoms. Most metals' empty p shells aren't projected on, so their neighbours' counts and shares take in part of that weight.", "These states are calculated without spin–orbit coupling, which would split Ir 5d, Sb 5p and Se 4p."], "caution": "The crystal's structure or ground state is in some doubt; see the notes after the results.", "values": {"filled_shells": {"Ir 5d": {"electrons_per_atom": 8.0, "centre_eV": -2.33, "lower_mark_eV": -4.9, "upper_mark_eV": -0.8}, "Sb 5s": {"electrons_per_atom": 1.6, "centre_eV": -9.17, "lower_mark_eV": -11.3, "upper_mark_eV": -4.4}, "Sb 5p": {"electrons_per_atom": 3.1, "centre_eV": -3.33, "lower_mark_eV": -7.4, "upper_mark_eV": -0.7}, "Se 4p": {"electrons_per_atom": 4.4, "centre_eV": -3.68, "lower_mark_eV": -6.3, "upper_mark_eV": -0.7}}, "shares_within_0.3_eV_of_the_valence_band_top_percent": {"Se 4p": 35, "Ir 5d": 29, "Sb 5p": 29, "Sb 5s": 1, "the rest": 6}, "shares_within_0.3_eV_of_the_conduction_band_bottom_percent": {"Ir 5d": 32, "Se 4p": 29, "Sb 5p": 21, "Sb 5s": 9, "the rest": 10}, "shares_of_the_highest_filled_state_percent": {"Se 4p": 41, "Sb 5p": 34, "Ir 5d": 19, "the rest": 6}, "shares_of_the_lowest_empty_state_percent": {"Se 4p": 38, "Sb 5p": 23, "Ir 5d": 22, "Sb 5s": 8, "the rest": 9}}, "structure": {"cell": {"a": 6.232, "b": 6.229, "c": 6.227}, "sites": [["Ir", "4a", 0.0024, 0.2448, 0], ["Sb", "4a", 0.1227, 0.6282, 0.1224], ["Se", "4a", 0.1212, 0.1269, 0.3791]], "relaxed_in": "r²SCAN", "starting_structure": "a calculated one from the Alexandria database"}, "ground_state": {"method": "r²SCAN", "program": "our DFT code", "energy_above_hull_meV_per_atom": 0, "magnetic_order": "none"}, "notes_on_the_results": {"notes": ["The remaining notes are on the crystal's structure and ground state.", "Without spin–orbit coupling, a narrow gap in r²SCAN of a compound of Sb, Te, Hg or Tl can be too wide as well as too narrow."]}, "run_times": {"this_property": ["Our DFT code, r²SCAN single point with density of states (12 atoms, 4×4×4 k-mesh, 9×9×9 k-mesh for the density of states): 45 s on 16 vCPUs (AMD EPYC)."]}}